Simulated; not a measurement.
{"formula": "Er5Ga3", "space_group": "P6_3/mcm", "property": "electric field gradients and quadrupole couplings", "method": {"name": "r²SCAN", "program": "our DFT code", "known_error": "In our tests on 74 crystals, none a known magnet or with a U, 83 quadrupole couplings lay typically 10% from the measured ones, but small ones can be far off, and in four salts with nearly degenerate d orbitals Fe's Mössbauer splittings were mostly 1.6 to 3 times too large."}, "notes": ["The gradients are for atoms at rest. Vzz is the tensor's principal value of largest size. A coupling is the size of eQVzz/h, for the isotope's tabulated quadrupole moment Q (Stone, IAEA, INDC(NDS)-0833, 2021). A site's number counts its element's sites in the structure's order.", "The gradients are those of the magnetic state, whose order, uneven filling of the orbitals or slight distortion can give a site a gradient or an asymmetry that the structure's symmetry forbids. Where it makes a site's atoms differ, the largest is given. An NQR line leaves out the hyperfine field of that order, which would split it.", "In our tests on five metals of lanthanides with 4f in the core, each relaxed in both codes, our DFT code's and VASP's gradients at atoms other than the lanthanide and Pt differed by up to a quarter, and small ones and their asymmetries by more.", "Any hyperfine field from the 4f moments of Er is left out.", "The remaining notes are on the crystal's structure and ground state.", "A real form can lie above another if it is made at high pressure or temperature. DFT can also misrank two forms, as r²SCAN puts rutile above anatase, and hcp Co above bcc.", "Er is calculated as trivalent, with its 4f electrons held in the core, so their moment and levels are left out. Its PAW file is pslibrary's, regenerated with an added f projector that was set by agreement with VASP."], "caution": "Some of these results are doubtful; see the notes after them.", "structure": {"cell": {"a": 8.491, "c": 6.454}, "sites": [["Er", "4d", "1/3", "2/3", 0], ["Er", "6g", 0.2538, 0, 0.25], ["Ga", "6g", 0.6068, 0, 0.25]], "relaxed_in": "r²SCAN", "starting_structure": "a measured one from the Crystallography Open Database"}, "values": {"sites": {"Er1": {"Vzz_1e21_V_per_m2": null}, "Er2": {"Vzz_1e21_V_per_m2": null}, "Ga": {"Vzz_1e21_V_per_m2": 6.74, "asymmetry": 0.25, "Vzz_axis": "along c", "isotope": "69Ga", "quadrupole_coupling_size_MHz": 27.9, "highest_NQR_line_MHz": 14.1}}}, "ground_state": {"method": "r²SCAN", "program": "our DFT code", "energy_above_hull_meV_per_atom": 32, "magnetic_order_without_4f_moments": "ferromagnetic", "kind_of_order_is_decided_in_this_method": false}, "notes_on_the_results": {"notes": ["In 10²¹ V/m², Vzz comes out as −6.04 (asymmetry 0.00) at Er1 and −16.2 (asymmetry 0.25) at Er2. That isn't given as a value, since the 4f electrons are frozen as a round shell, which leaves out their own gradient.", "At Ga, a coarser mesh of k-points changes the gradient by 7%.", "By Löwdin's projections, Ga's p orbital along the axis of Vzz holds 0.82 electrons, and the two across it 0.96 each on average. These counts move charge from anions to cations, so they compare only between sites with like neighbours, and to about 0.03 electron. In our tests an imbalance of under 0.2 electron followed the gradient poorly.", "The remaining notes are on the crystal's structure and ground state.", "Another structure of this formula, one built by analogy with a form of Ho₅Ga₃, in space group P4/ncc, lies 20 meV per atom below the crystal.", "The magnetic order is undecided, since a rougher run with opposed spins, which are slight within the atomic spheres, ended near or below parallel spins and wasn't followed up. DFT often gives a metal weak moments, outside its 4f shells, that the real one lacks, so this one's may not be real."]}, "run_times": {"this_property": ["Our DFT code, r²SCAN single point with electric field gradients, 2 runs (16 atoms, spin-polarised): 85 s (288 k-points) and 3.2 min (640 k-points) on 16 vCPUs (AMD EPYC).", "Our DFT code, r²SCAN single point (16 atoms, 288 k-points, spin-polarised): 4.2 min on 16 vCPUs (AMD EPYC).", "Together these used 2.4 vCPU-hours."]}}